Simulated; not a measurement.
{"formula": "Fr2PaCl6", "space_group": "P-3m1", "property": "magnetic ground state among collinear orders", "method": {"name": "r²SCAN+rVV10", "program": "dft", "known_error": "On compounds of Ce, Yb and the actinides in our tests, it told rightly whether a magnet has a net moment or is an antiferromagnet in 29 of 41, and gave moments to 30 of 43 that have no magnetic order."}, "notes": ["The moments are spins alone, and a site's is that within a sphere whose radius is about 0.4 of its atom's shortest bond.", "The values with spin–orbit coupling rest on a further run, with no atom moved and the spins started along c. All the others leave it out.", "Nearly all the compounds of Fr from which the hull is built are copies of like elements' compounds, so a missing competing phase is likelier than usual.", "Few compounds of Pa have been made, so a missing competing phase is likelier than usual.", "A partly filled 5f shell has several states in r²SCAN, and a calculation can end in one that is up to 0.1 eV per atom above the lowest, with another gap and another ranking of the magnetic orders.", "The moments on protactinium are the spins alone, without the orbital moment, which opposes the spin and is usually as large or larger. The real moments on protactinium, and their order, may be quite different, or they may vanish.", "r²SCAN puts the filled 5f levels of protactinium too high and the empty ones too low, so the real gap may be much wider than r²SCAN's, as it was by 1.5 to 2 eV in our tests of three dioxides.", "With spin–orbit coupling a gap in r²SCAN+rVV10 is usually too narrow, so it needn't be nearer the real one than the gap without."], "caution": "Some of these results are doubtful; see the notes after them.", "values": {"magnetic_order": "ferromagnetic", "kind_of_order_is_decided_in_this_method": false, "net_moment_μB_per_formula_unit": 1.0, "magnetisation_T": 0.039, "site_moments_μB": {"Pa": 0.92}, "with_spin_orbit": {"sizes_of_spin_moments_μB": {"Pa": 0.85}, "net_spin_moment_μB_per_formula_unit": 0.94}, "without_it_on_the_same_k_points": {"sizes_of_spin_moments_μB": {"Pa": 0.92}, "net_spin_moment_μB_per_formula_unit": 1.0}, "list_of_orders": [{"order": "spins opposed in none of the Pa–Pa pairs at 6.06 Å and 2/3 at 7.54 Å", "energy_meV_per_magnetic_atom": -0.1}, {"order": "spins opposed in all of the Pa–Pa pairs at 6.06 Å and 2/3 at 7.54 Å", "energy_meV_per_magnetic_atom": -0.1}, {"order": "spins opposed in all of the Pa–Pa pairs at 6.06 Å and none at 7.54 Å", "energy_meV_per_magnetic_atom": 0.0}, {"order": "parallel spins", "energy_meV_per_magnetic_atom": 0}]}, "structure": {"cell": {"a": 7.545, "c": 6.057}, "sites": [["Fr", "2d", "1/3", "2/3", 0.2651], ["Pa", "1a", 0, 0, 0], ["Cl", "6i", 0.1685, 0.8315, 0.7577]], "relaxed_in": "r²SCAN+rVV10", "starting_structure": "a guess, made by putting other elements into another crystal's structure, with its cell estimated from like compounds, by learned potentials and a fit to DFT's volumes"}, "ground_state": {"method": "r²SCAN+rVV10", "program": "dft", "energy_above_hull_meV_per_atom": 0}, "notes_on_the_results": {"notes": ["By their coarse meshes of k-points, the list's energies can be several meV off.", "The lowest orders that were compared lie within 1 meV per magnetic atom of each other, so in this method the crystal would order only below about 10 K, if at all, unless other pairs of spins couple more strongly.", "The magnetic order is undecided, since the lowest states are too close to rank with confidence. One of them has opposed spins and no net moment, and the values are for another.", "This is the lowest state found from five collinear starts. The list's distances and energies, per Pa, are from rougher runs with fewer k-points, on the structure relaxed from parallel spins. With the full k-points, and relaxed only where that promised a gain, the best other state lies within 0.1 meV per Pa of it. The list leaves out the state without moments, which lies at +600."]}}